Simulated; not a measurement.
{"formula": "CuBeGaSe3", "space_group": "Cm", "property": "point defect", "of": {"defect": "interstitial H"}, "method": {"name": "r²SCAN supercell at one k-point, searched from several starting structures in PBEsol, corrected for its size, and set against HSE06's band edges", "program": "VASP 6.6.1, with our DFT code for the band edges and the permittivity, and pydefect 0.10.1 for the correction", "known_error": "Hydrogen's levels were 0.07 eV from measured ones on average in eight semiconductors; formation energies were 0.5 eV off for Schottky and Frenkel pairs, nearly all in halides, and a like calculation of neutral oxygen vacancies was 0.8 eV off."}, "notes": ["Charges from +1 to −1 were calculated, in a supercell of 54 atoms whose images lie 11.5 Å apart. There, at one mean-value k-point, away from Γ, VASP relaxed twelve defect structures with PBEsol, and then, with r²SCAN, the best at each charge that the defect held. A relaxation stops, often at its first step in the second functional, once it is predicted to gain under 4 meV more in the first or 8 meV in the second, and that gain is counted. One that runs out of steps may have up to 50 meV left. The size correction (after Kumagai and Oba) uses a static permittivity of 9.7 to 10.3 by axis.", "H₂ is taken as no richer than at 1000 K and 1 bar, and all else is at 0 K.", "Only its likeliest places were calculated, so a lower one may have been missed. Only the nearest neighbours are listed, so longer bonds may be left out.", "The remaining notes are on the crystal's structure and ground state.", "r²SCAN puts Cu's and Ag's filled d levels too high, so such a compound's gap is typically 0.6 to 1.1 eV too narrow, and can close."], "structure": {"cell": {"a": 12.736, "b": 3.841, "c": 5.482, "beta": 115.42}, "sites": [["Cu", "2a", 0, 0, 0], ["Be", "2a", 0.3395, 0, 0.3417], ["Ga", "2a", 0.6694, 0, 0.6829], ["Se", "2a", 0.1771, 0, 0.4139], ["Se", "2a", 0.4933, 0, 0.7338], ["Se", "2a", 0.8373, 0, 0.1153]], "relaxed_in": "r²SCAN", "starting_structure": "a calculated one, made by putting other elements into a structure from the Materials Project or the Crystallography Open Database and relaxing it with the learned potential PET-OMat"}, "values": {"host_band_gap_eV": 1.79, "stable_charges": [1, -1], "transition_levels": [{"charges": "+1/-1", "above_valence_band_eV": 0.64, "below_conduction_band_eV": 1.15}], "formation_energy_with_fermi_level_at_valence_band_top_eV": {"+1": 1.49, "-1": 2.76}, "formation_energy_with_fermi_level_in_mid_gap_eV": 1.87, "growth_for_these_energies": {"favours_the_defect": "most", "chemical_potentials_from_elements_at_0_K_eV": {"H": -0.71}, "in_equilibrium_with": ["H₂ gas at 1000 K and 1 bar"]}}, "ground_state": {"method": "r²SCAN", "program": "our DFT code", "energy_above_hull_meV_per_atom": 27, "magnetic_order": "none"}, "notes_on_the_results": {"notes": ["Aligned by the mean electrostatic potential, HSE06's valence-band top lies 0.58 eV below r²SCAN's, and its conduction-band bottom 0.18 eV above r²SCAN's, whose gap is 1.03 eV with the supercell's settings. Unless it is said below, a deep level stays put while those edges move, so its depth changes by that edge's shift.", "The level (+1/−1) takes more than one electron at once (negative U), and there the charge 0 lies 0.52 eV higher by a hydrogen-like estimate.", "At a charge of +1, it has 1 Se at 1.55 Å and 1 Cu at 1.79 Å. At a charge of −1, it has 2 Ga at 1.71 to 1.74 Å."]}, "run_times": {"this_property": ["Our DFT code, r²SCAN single point (6 atoms, 72 k-points): 5 s on 4 vCPUs (AMD EPYC 9R45).", "Our DFT code, HSE06 single point with band energies (6 atoms, 135 k-points, bands at 4 k-points): 91 s on 16 vCPUs (AMD EPYC).", "Our DFT code, r²SCAN single point with band energies (6 atoms, 144 k-points, bands at 4 k-points): 9 s on 4 vCPUs (AMD EPYC).", "Our DFT code, r²SCAN DFPT Γ-point phonons, permittivity and Born charges with their ground state (6 atoms, 192 k-points, 1,296-point k-mesh for the density and further k-points of its own for the field's response): 2.0 min on 16 vCPUs (AMD EPYC).", "pydefect, finite-size charge corrections, 12 runs: 2 to 3 s each on 4 vCPUs (AMD EPYC), summing to 26 s.", "Its runs, timed or not, include those on the perfect crystal, and any on an element, but not those behind its hull of competing phases."]}}